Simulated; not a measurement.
{"formula": "C3H4N2OS", "space_group": "P2_1/c", "property": "band gap", "method": {"name": "HSE06, without phonons or spin–orbit coupling, but for the values that name the coupling", "program": "dft", "known_error": "In our tests on crystals of molecules or rare-gas atoms, HSE06's gap was 2 to 4.6 eV narrower than our G₀W₀'s and 3.8 narrower than one measured band gap, though 0.3 above one edge of absorption."}, "notes": ["Coordinates of k are in the reciprocal axes of the conventional cell."], "caution": "The crystal's structure or ground state is in some doubt; see the notes after the results.", "values": {"band_gap_eV": 4.85, "gap_type": "indirect", "valence_top_at": "Γ", "conduction_bottom_at": "zone-boundary point k = (0.5, 0, 0)", "least_direct_gap_eV": 4.95, "least_direct_gap_at": "zone-boundary point k = (0.5, 0, 0)", "band_gap_with_spin_orbit_eV": 4.85}, "structure": {"cell": {"a": 3.846, "b": 8.927, "c": 13.296, "beta": 103.2}, "sites": [["C", "4e", 0.0546, 0.1514, 0.2146], ["C", "4e", 0.1394, 0.7875, 0.4531], ["C", "4e", 0.2003, 0.1923, 0.7059], ["H", "4e", 0.0953, 0.6497, 0.2251], ["H", "4e", 0.2216, 0.5662, 0.0727], ["H", "4e", 0.2692, 0.0685, 0.2331], ["H", "4e", 0.4193, 0.7455, 0.1017], ["O", "4e", 0.4162, 0.136, 0.7795], ["N", "4e", 0.0763, 0.1235, 0.6139], ["N", "4e", 0.2823, 0.671, 0.0486], ["S", "4e", 0.2312, 0.6103, 0.4088]], "relaxed_in": "r²SCAN+rVV10", "starting_structure": "a measured one from the Crystallography Open Database"}, "ground_state": {"method": "r²SCAN+rVV10", "program": "dft", "energy_above_hull_meV_per_atom": 129, "band_gap_eV": 3.91, "magnetic_order": "none"}, "notes_on_the_results": {"notes": ["Spin–orbit coupling doesn't change the gap in r²SCAN on this structure, and so is taken not to change HSE06's.", "The remaining notes are on the crystal's structure and ground state.", "Another structure of this formula, a measured one (COD 1551803) in space group P-1, made of separate C₃H₄ON₂S molecules whose atoms are bonded differently, lies 8 meV per atom below the crystal."]}, "run_times": {"this_property": ["HSE06 single point with band energies (44 atoms, 20 k-points, bands at 6 k-points): 42 s on 16 vCPUs (Intel Xeon).", "r²SCAN single point (44 atoms, 20 k-points): 20 s on 4 vCPUs (Intel Xeon).", "r²SCAN single point (44 atoms, 84 k-points): 8 s on 16 vCPUs (AMD EPYC).", "r²SCAN single point with band energies, 2 runs (44 atoms, 20 k-points): 21 s (bands at 21 k-points) and 40 s (bands at 81 k-points) on 16 vCPUs (Intel Xeon).", "r²SCAN+SOC single point with band energies (44 atoms, 20 k-points, with a search for the band edges over many further k-points): 17 s on 16 vCPUs (AMD EPYC).", "Together these used 35 vCPU-minutes.", "Of these, the runs added for a study of the band edges with spin–orbit coupling (methods run: r²SCAN, r²SCAN+SOC) used 24 vCPU-minutes.", "A calculation may also rest on runs that weren't added for it."]}}